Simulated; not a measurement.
{"formula": "VMnRuSi", "space_group": "F-43m", "property": "band gap", "method": {"name": "HSE06, without phonons or spin–orbit coupling, but for the values that name the coupling", "program": "dft", "known_error": "In our tests on eight compounds of Cr, Fe, Co or Ni without moments, HSE06's gap was always wider than the measured one, by 0.5 to 2.3 eV, about as much as it lay above plain r²SCAN's."}, "notes": ["In our tests on eight semiconductors of Ru or Ir, HSE06's gaps were 0.3 eV wider than measured on average, and r²SCAN's were the nearer in six.", "The change that spin–orbit coupling makes to the gap is from HSE06 made self-consistent with it."], "values": {"band_gap_eV": 0.29, "gap_type": "indirect", "valence_top_at": "Γ", "conduction_bottom_at": "X", "least_direct_gap_eV": 0.64, "least_direct_gap_at": "X", "band_gap_with_spin_orbit_eV": 0.23, "least_direct_gap_with_spin_orbit_eV": 0.63}, "structure": {"cell": {"a": 5.762}, "sites": [["V", "4a", 0, 0, 0], ["Mn", "4c", 0.25, 0.25, 0.25], ["Ru", "4d", 0.75, 0.75, 0.75], ["Si", "4b", 0.5, 0.5, 0.5]], "relaxed_in": "r²SCAN", "starting_structure": "a calculated one from the Open Quantum Materials Database"}, "ground_state": {"method": "r²SCAN", "program": "dft", "energy_above_hull_meV_per_atom": 3, "band_gap_eV": 0.0, "magnetic_order": "none"}, "run_times": {"this_property": ["HSE06 single point with band energies, 2 runs (4 atoms, 7×7×7 k-mesh): 10 s (bands at 6 k-points) and 10 s (bands at 3 k-points) on 16 vCPUs (AMD EPYC).", "r²SCAN+SOC single point with band energies (4 atoms, 8×8×8 k-mesh, with a search for the band edges over many further k-points): 9 s on 4 vCPUs (AMD EPYC).", "HSE06+SOC single point with band energies, 2 runs (4 atoms, 7×7×7 k-mesh): 78 s (bands at 3 k-points) and 84 s (bands at 2 k-points) on 16 vCPUs (AMD EPYC).", "Together these used 49 vCPU-minutes."]}}